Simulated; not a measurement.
{"formula": "YAuZn4", "space_group": "Cmcm", "property": "relaxed structure and formation energy", "method": {"name": "r²SCAN", "program": "our DFT code", "known_error": "On alloys and other crystals with few anions or none in our tests, it missed measured formation enthalpies by 0.05 eV per atom and volumes by 1.5% on average. Its competing phases and elements may have used any of our builds. Put on one zero, their energies agreed within 0.13 meV per atom in nine of ten, but about one magnetic run in fifty ended in another state."}, "notes": ["A learned potential took the relaxation's first steps, and DFT finished it. No distortion of lower symmetry was looked for, except any that an order of spins or orbitals brings, so the crystal may be unstable against one.", "The values with spin–orbit coupling rest on a further run, with no atom moved. All the others leave it out. In our tests on six compounds, our DFT code and VASP differed by 0.01 eV per atom on average in the coupling's effect on the formation energy.", "The hull is built from a list of measured and predicted phases of these elements, in the same method. Most of those were relaxed by a learned potential and then loosely by DFT, which in a few left the potential's cell as it was.", "In our tests the cohesive energies of 22 transition metals missed by 0.4 eV per atom on average, and a compound carries its elements' errors in proportion.", "The states at the Fermi level are averaged over about 0.1 eV.", "A label such as Zn1 counts that element's sites, in the structure's order.", "The formation energy is relative to hcp Y (ferromagnetic in r²SCAN, unlike the real metal; the moments lower that metal by about 40 meV per Y atom), fcc Au and hcp Zn.", "Our list of phases has no other structure of this formula, so none was compared."], "structure": {"cell": {"a": 4.071, "b": 15.835, "c": 6.628}, "sites": [["Y", "4c", 0, 0.381, 0.25], ["Au", "4c", 0, 0.7361, 0.25], ["Zn", "4a", 0, 0, 0], ["Zn", "4c", 0, 0.5699, 0.25], ["Zn", "8f", 0, 0.1639, 0.0596]], "relaxed_in": "r²SCAN", "before_relaxation": {"source": "a calculated one from the Alexandria database", "space_group": "Cmcm", "cell": {"a": 4.078, "b": 16.115, "c": 6.722}, "sites": [["Y", "4c", 0, 0.3826, 0.25], ["Au", "4c", 0, 0.7371, 0.25], ["Zn", "4a", 0, 0, 0], ["Zn", "4c", 0, 0.5699, 0.25], ["Zn", "8f", 0, 0.1634, 0.0579]]}}, "values": {"formation_energy_eV_per_atom": -0.359, "energy_above_hull_meV_per_atom": 92, "cohesive_energy_eV_per_atom": 2.6, "band_gap_eV": 0.0, "states_at_fermi_level_per_eV_per_atom": 0.49, "unenhanced_sommerfeld_coefficient_mJ_per_K2_per_mol_of_atoms": 1.16, "density_g_per_cm3": 8.51, "volume_Å3_per_atom": 17.81, "magnetic_order": "none", "formation_energy_with_spin_orbit_eV_per_atom": -0.371, "band_gap_with_spin_orbit_eV": 0.0, "states_at_fermi_level_with_spin_orbit_per_eV_per_atom": 0.49, "dimensions_of_bonding": 3, "is_polar": false, "nearest_neighbours_Å": {"Zn–Zn": 2.52, "Au–Zn": 2.59, "Y–Zn": 2.98}, "neighbours": {"Y": "11 Zn at 2.98 to 3.40 Å and 2 Au at 3.07 Å", "Au": "7 Zn (2 at 2.59, 1 at 2.63 and 4 at 2.65 Å) and 2 Y at 3.07 Å", "Zn1": "8 Zn (2 at 2.63, 4 at 2.85 and 2 at 3.31 Å) and 4 Y at 3.23 Å [distorted cuboctahedron]", "Zn2": "1 Au at 2.63 Å, 8 Zn (4 at 2.82 and 4 at 2.85 Å) and 3 Y (1 at 2.99 and 2 at 3.40 Å) [distorted cuboctahedron]", "Zn3": "4 Zn (1 at 2.52, 1 at 2.63 and 2 at 2.82 Å), 3 Au (1 at 2.59 and 2 at 2.65 Å) and 2 Y at 2.98 Å"}, "shortest_distances_of_other_pairs_Å": {"Au–Au": 3.91}, "lowest_mixture_of_other_formulas": [{"formula": "Y3Au4Zn7", "space_group": "C2/m", "share_of_atoms": 0.544, "formation_energy_eV_per_atom": -0.577, "structure_is_from": "Alexandria"}, {"formula": "Y2Zn17", "space_group": "R-3m", "share_of_atoms": 0.422, "formation_energy_eV_per_atom": -0.283, "structure_is_from": "the Materials Project"}, {"formula": "YAu2Zn3", "space_group": "P6/mmm", "share_of_atoms": 0.033, "formation_energy_eV_per_atom": -0.538, "structure_is_from": "OQMD"}], "energy_above_that_mixture_meV_per_atom": 92}, "notes_on_the_results": {"notes": ["No lower state came from starting with parallel or opposed spins."]}, "run_times": {"relaxation_and_ground_state": ["The learned potential PET-MAD, first guess at the structure, which DFT may not use (12 atoms): 11 s on 4 vCPUs (Intel Xeon).", "Our DFT code, r²SCAN single point, 8 runs (12 atoms): from 13 s (162 k-points, light settings) to 52 s (162 k-points, spin-polarised, light settings) on 4 vCPUs (Intel Xeon), summing to 3.6 min.", "Our DFT code, r²SCAN single point, 5 runs: from 6 s (12 atoms, 480 k-points) to 42 s (24 atoms, 96 k-points, spin-polarised, light settings) on 16 vCPUs, summing to 2.2 min.", "Our DFT code, r²SCAN relaxation (12 atoms, 200 k-points, 13 steps): 44 s on 16 vCPUs (Intel Xeon).", "Our DFT code, r²SCAN single point with band energies (12 atoms, 240 k-points, bands at 217 k-points): 23 s on 16 vCPUs (Intel Xeon).", "Our DFT code, r²SCAN single point with density of states (12 atoms, 135 k-points, 1,080-point k-mesh for the density of states): 11 s on 16 vCPUs (Intel Xeon).", "Our DFT code, r²SCAN+SOC single point with density of states (12 atoms, 135 k-points, 1,080-point k-mesh for the density of states): 53 s on 16 vCPUs (Intel Xeon).", "Together these used 85 vCPU-minutes."]}}